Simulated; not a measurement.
{"formula": "Ba2LaNbO6", "space_group": "C2/m", "property": "point defect", "of": {"defect": "La on Ba's site"}, "method": {"name": "DD-RSH-CAM supercell at one k-point, with the atoms held where r²SCAN left them after a search in PBEsol, and corrected for its size", "program": "VASP 6.6.1, with our DFT code for the band gap and the permittivities, and pydefect 0.10.1 for the correction"}, "notes": ["Charges from +1 to −1 were calculated, in a supercell of 60 atoms whose images lie 10.5 Å apart. There, at one mean-value k-point, away from Γ, VASP relaxed ten defect structures with PBEsol, and then, with r²SCAN, the best at each charge that the defect held. A relaxation stops, often at its first step in the second functional, once it is predicted to gain under 4 meV more in the first or 8 meV in the second, and that gain is counted. One that runs out of steps may have up to 50 meV left. The size correction (after Kumagai and Oba) uses a static permittivity of 35 to 61 by axis.", "Only the nearest neighbours are listed, so longer bonds may be left out.", "The remaining notes are on the crystal's structure and ground state.", "In a wide-gap oxide of Ti, V, Nb, Ta, Mo or W, the gap in r²SCAN is typically 0 to 15% below the measured edge of absorption, by our tests."], "caution": "Some of these results are doubtful; see the notes after them.", "values": {"host_band_gap_eV": 5.74, "stable_charges": [1, 0], "further_charges_may_be_stable": true, "transition_levels": [{"charges": "+1/0", "above_valence_band_eV": 4.95, "below_conduction_band_eV": 0.79}]}, "structure": {"cell": {"a": 10.529, "b": 6.092, "c": 6.171, "beta": 125.13}, "sites": [["Ba", "4i", 0.2478, 0, 0.7407], ["La", "2a", 0, 0, 0], ["Nb", "2d", 0, 0.5, 0.5], ["O", "4i", 0.2738, 0, 0.2012], ["O", "8j", 0.0402, 0.2687, 0.3152]], "relaxed_in": "r²SCAN", "starting_structure": "a measured one from the Crystallography Open Database"}, "ground_state": {"method": "r²SCAN", "program": "our DFT code", "energy_above_hull_meV_per_atom": 0, "magnetic_order": "none"}, "notes_on_the_results": {"notes": ["VASP then ran DD-RSH-CAM on three of the defect's structures and on the perfect cell, with the atoms held. Those are the states that were stable in r²SCAN or might become so, with any other spin that lay lowest in PBEsol but that neither of the two could hold, and the hybrid hasn't tested any other charge. The valence-band top is the perfect cell's highest level, moved by r²SCAN's step from its k-point to the true top, and the gap of 5.7 eV is DD-RSH-CAM's by our DFT code. DD-RSH-CAM's share of exact exchange falls from 100% at short range to 22% at long range, which is the inverse of the crystal's electronic permittivity, and is half way between at 0.3 Å. Where a band edge is made of d levels whose shell isn't full, DD-RSH-CAM's gap can be far too wide: by 1 to 3 eV in the monoxides from MnO to NiO (Liu et al., 2020, J. Phys.: Condens. Matter 32, 015502). In our tests it is 0.7 eV too wide in TiO₂, whose shell is empty, and in LiCoO₂, whose cobalt has no moment, it is 6.5 eV where HSE06 gives 4.2.", "As the Fermi level rises through the gap, the defect's charge goes from +1 to 0. (+1/0) lies 4.95 eV above the valence-band top and 0.79 eV below the conduction-band bottom. No negative state was found to be stable in the gap (but no starting structure put a second electron into the first one's distortion).", "Counting from the valence-band top, the study from r²SCAN's energies, in HSE06's gap of 4.6 eV, has (+1/0) at 4.10 eV. That puts (+1/0) 0.48 eV below HSE06's conduction-band bottom. That study's energy at a charge of 0 isn't plain r²SCAN's, whose self-interaction tends to spread a carrier. The trapped electron's energy is taken from its orbital, as calculated in the same structure without that carrier.", "At a charge of +1, it has 9 O at 2.44 to 3.42 Å, where Ba had 9 O at 2.69 to 3.28 Å. At a charge of 0, with one unpaired electron and 86% of the atoms' spin on one Nb, it has 9 O at 2.42 to 3.48 Å, where Ba had 9 O at 2.69 to 3.28 Å.", "With self-interaction taken out, the study in r²SCAN traps an electron 0.48 eV from the conduction-band bottom, at a charge of 0. Methods can differ by half an eV or more on such a carrier, even on one structure.", "Where La has a partly filled d or f shell, its levels are less sure, since its structures and spins come from semilocal functionals, and a hybrid too can misplace such a shell. At a charge of −1 the extra electrons spread widely from each of the search's usual starting structures that settled in PBEsol, whose conduction band lies too low. A DX centre isn't ruled out."], "on_the_method": {"known_error": "This sort of defect wasn't checked systematically, but donors' levels deeper than 0.1 eV were 0.4 eV from measured ones on average, and anion vacancies' 0.2 eV."}}, "run_times": {"this_property": ["Our DFT code, r²SCAN DFPT permittivity and Born charges with their ground state (10 atoms, 60 k-points, further k-points of its own for the field's response): 10 s on 16 vCPUs (AMD EPYC).", "Our DFT code, RPA@r²SCAN dielectric matrix at one q-point with its ground state (10 atoms, 4 k-points, 675 empty bands, 150 eV screening cutoff): 11 s on 16 vCPUs (AMD EPYC).", "Our DFT code, DD-RSH-CAM single point (10 atoms, 3×3×3 k-mesh): 16 s on 16 vCPUs (AMD EPYC).", "Our DFT code, DD-RSH-CAM's screened stand-in single point with band energies (10 atoms, 3×3×3 k-mesh, bands at 6 k-points): 63 s on 16 vCPUs (Intel Xeon).", "Our DFT code, r²SCAN single point (10 atoms, 60 k-points): 10 s on 4 vCPUs (Intel Xeon).", "Our DFT code, HSE06 single point with band energies (10 atoms, 3×3×3 k-mesh, bands at 6 k-points): 24 s on 16 vCPUs (AMD EPYC).", "Our DFT code, r²SCAN single point with band energies (10 atoms, 5×5×5 k-mesh, bands at 4 k-points): 19 s on 4 vCPUs (Intel Xeon).", "Our DFT code, r²SCAN DFPT Γ-point phonons, permittivity and Born charges with their ground state (10 atoms, 60 k-points, further k-points of its own for the field's response): 18 s on 16 vCPUs (AMD EPYC).", "pydefect, finite-size charge corrections, 18 runs: 2 to 3 s each on 4 vCPUs, summing to 41 s.", "Its runs, timed or not, include those on the perfect crystal, and the semilocal search for the defect's structures."]}}